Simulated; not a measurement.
{"formula": "SrLaMnN4", "space_group": "P2_1/m", "property": "electric field gradients and quadrupole couplings", "method": {"name": "r²SCAN", "program": "dft", "known_error": "In our tests on 74 crystals, 83 quadrupole couplings of various elements lay typically 10% from the measured ones, and within 25% four times in five, though small ones can be far off."}, "notes": ["The gradients are for atoms at rest. Vzz is the tensor's principal value of largest size. A coupling is the size of eQVzz/h, for the isotope's tabulated quadrupole moment Q (Stone, IAEA, INDC(NDS)-0833, 2021). A site's number counts its element's sites in the structure's order.", "The remaining notes are on the crystal's structure and ground state.", "The gap in r²SCAN is typically 20 to 30% too narrow, by our tests."], "caution": "Some of these results are doubtful; see the notes after them.", "structure": {"cell": {"a": 5.777, "b": 5.438, "c": 7.274, "beta": 106.37}, "sites": [["Sr", "2e", 0.2195, 0.25, 0.4404], ["La", "2e", 0.2683, 0.25, 0.9588], ["Mn", "2e", 0.7169, 0.25, 0.7927], ["N", "2e", 0.8702, 0.25, 0.0278], ["N", "2e", 0.9188, 0.25, 0.6643], ["N", "4f", 0.4627, 0.5048, 0.2504]], "relaxed_in": "r²SCAN", "starting_structure": "a calculated one from the Alexandria database"}, "values": {"sites": {"Sr": {"Vzz_1e21_V_per_m2": 5.9, "asymmetry": 0.9, "isotope": "87Sr", "quadrupole_coupling_size_MHz": 43.5, "highest_NQR_line_MHz": 6.75}, "La": {"Vzz_1e21_V_per_m2": -11.9, "asymmetry": 0.8, "isotope": "139La", "quadrupole_coupling_size_MHz": 59.4, "highest_NQR_line_MHz": 11.8}, "Mn": {"Vzz_1e21_V_per_m2": -2.33, "asymmetry": 0.01, "Vzz_axis": "at 57° to its shortest bond (to N)", "isotope": "55Mn", "quadrupole_coupling_size_MHz": 18.6, "highest_NQR_line_MHz": 5.57}, "N1": {"Vzz_1e21_V_per_m2": 0.49, "asymmetry": 0.09, "isotope": "14N", "quadrupole_coupling_size_MHz": 0.241, "highest_NQR_line_MHz": 0.186}, "N2": {"Vzz_1e21_V_per_m2": -0.46, "asymmetry": 0.63, "isotope": "14N", "quadrupole_coupling_size_MHz": 0.228, "highest_NQR_line_MHz": 0.207}, "N3": {"Vzz_1e21_V_per_m2": 0.4, "asymmetry": 0.72, "isotope": "14N", "quadrupole_coupling_size_MHz": 0.196, "highest_NQR_line_MHz": 0.183}}}, "ground_state": {"method": "r²SCAN", "program": "dft", "energy_above_hull_meV_per_atom": 71, "magnetic_order": "none"}, "notes_on_the_results": {"notes": ["By Löwdin's projections, Mn's d orbitals hold 5.45 electrons, and dxy + dx²−y² − (dxz + dyz)/2 − dz² is −0.02, with z along the axis of Vzz. These counts move charge from anions to cations, so they compare only between sites with like neighbours, and to about 0.03 electron. A positive imbalance makes Vzz more positive, but uneven p orbitals, which aren't counted, often outweigh it.", "Where the asymmetry is near 1, Vzz's sign and axis say little."]}, "run_times": {"this_property": ["r²SCAN single point with electric field gradients (14 atoms, 180 k-points): 13 s on 4 vCPUs (AMD EPYC).", "r²SCAN single point (14 atoms, 180 k-points): 17 s on 4 vCPUs (AMD EPYC).", "Together these used 2.0 vCPU-minutes."]}}